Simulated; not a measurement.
{"defect": "a vacancy of Se", "passivant": "N", "place": "1.6 Å into the monolayer WSe₂ from interface 1, monolayer WSe₂ under amorphous Al₂O₃", "stack": "amorphous Al₂O₃ on monolayer WSe₂", "series": ["the passivants of one Se vacancy (at Se30, a vacancy of Se) in a stack of amorphous Al₂O₃ on monolayer WSe₂, by the passivant"], "model": "The clean cell has 220 atoms and is 13.2 × 11.4 Å in the plane. It repeats 6 Å of monolayer WSe₂ and 13 Å of amorphous Al₂O₃, with no vacuum. The periodic stack alternates unstrained monolayer WSe₂ with amorphous Al₂O₃, whose outermost O atoms are 11 Å apart, across van der Waals gaps. The oxide's faces have 2.7 H atoms per nm², in six hydroxyl groups and one water molecule that is bound to Al. The oxide was melted and quenched alone, between flat walls, on the learned potential NEP89, and then annealed on the learned potential PET-MAD, while a restraint kept the film from polarising along the normal. This one was chosen from 8 that r²SCAN+rVV10 relaxed, by their energies, gaps, built-in fields and odd coordinations. r²SCAN+rVV10 aged it by keeping whichever of 126 local disturbances lowered it, and relaxed its atoms and its period. It is one model of many possible local structures.", "method": "Plane-wave PAW DFT in our DFT code, with waves that fade out about a cutoff of 510 eV and end at 561, the one k-point (¼, ¼, ¼) and 0.01 eV of Gaussian smearing. The meta-GGA r²SCAN and the screened hybrid HSE06 each relaxed all the atoms, at a fixed lattice. In this stack r²SCAN has rVV10 and HSE06 has D3(BJ), and the others have no dispersion. In the model that corrects for periodic images, the sheet has its bulk crystal's permittivities over one layer's spacing, and a further 0.6 Å of vacuum, with smoothed edges, parts it from the insulator on each side. That width was fitted to the far atoms' potentials in 58 charged states of such stacks with glasses, and in five with h-BN. The learned potential PET-MAD, which knows no charge, relaxed 48 starts of the bare defect and 42 with the passivant, and proposed their forms. Rough neutral single points, and then the relaxed states' orbitals, suggested which charges could be stable with the Fermi level between about -0.2 and 2.0 eV on HSE06's scale below. No charge past ±4 was tried, nor past ±2 in a cell that differs from the clean one only by an O atom or an added H. r²SCAN relaxed the likeliest forms, and any that were built by rule, with the charge +2, +1, 0, −1, −2, −3 or −4 when bare and +1, 0, −1, −2 or −3 with the passivant. In each charge that the bare defect or the passivated one held, it also relaxed any new form among the lowest two that another learned potential found from those forms and 32 or more distortions. For the bare and the passivated defect that search had two rounds, whose starts and forms are counted together, repeats included. The second had more and other distortions, and handed up to twice as many forms to r²SCAN. Where the sheet had slid so far as to carry the defect to another site, a further start had it put back. HSE06 relaxed the lowest of them, and further starts. Each charge's lowest state was then solved again with a free spin and a search for lower electronic states. A charge counts only if it stays at the defect, and its periodic images are removed by this study's own solution of Komsa and Pasquarello's model for layered dielectrics. The single points are only of the charges that HSE06 holds. So small a cell can't show a shallow level. A layer's band edges are calculated apart, in the same functional on a k-mesh, and lined up by the potential at its inner atoms. They are the bulk material's, and lack a thin layer's confinement, though a monolayer's are those of the lone sheet. A crystal's have r²SCAN's shift from spin–orbit coupling, which nothing else has, and a glass's lie in the tails of its bands. No energy has vibrations or temperature.", "known_errors": "Against 10 measured activation energies of H₂'s reaction with dangling bonds and of the H's loss, with zero-point terms, HSE06 was 0.35 eV off on average (16% of their size). That missed our marks, but beat predicting no change between like cases. The others' mean misses were: HISS 0.36 eV (17%), r²SCAN 0.39 eV (18%). At the Si and Ge of a channel, its barriers counted from H₂ in the gas were on average 0.33 eV too low (21%), and its energies to free an H atom 0.48 eV too high (18%). Some of the measured barriers count from H₂ dissolved in the oxide, which could move that first error by 0.1 eV (6%) either way. Those are all in Si, SiGe, SiC or SiO₂, and no other material's, passivant's or step's energy was checked. r²SCAN's anharmonic X–H stretches were on average 2.6% from 12 measured ones, some of them on free surfaces. That failed our check, as it did no better between like cases than predicting no change. Against 10 measured levels of dangling bonds at Si and SiC under SiO₂, HSE06 was 0.58 eV off on average (28% of the gap). That failed our check, as it did no better between like cases than predicting no change. On Si its +1/0 levels were on average 0.31 eV too low (28%), and its 0/−1 levels 0.13 eV too high (12%). On SiC those of a C adatom over a second-layer C, which may not be the measured centre, were 2.01 eV too high (62%). Against 46 measured levels of main-group defects in bulk crystals, placed in the middle of such stacks' channels, HSE06 gave a value for 43, and was 0.13 eV off on average (7% of the gap). That missed our marks, but beat predicting no change between like cases. Against 24 measured levels of transition metals placed likewise, HSE06 was 0.18 eV off on average (13% of the gap). That passed our check. Against 9 measured levels in insulators, which are less surely assigned, HSE06 gave a value for 7, and was 0.54 eV off on average (8% of the insulator's calculated gap), mostly too low. That missed our marks, but beat predicting no change between like cases. Against 36 measured valence offsets at insulators, HSE06 was 0.73 eV off on average (36% of their size), mostly too low. That missed our marks, but beat predicting no change between like cases. HSE06's isotropic hyperfine couplings were a median of 22% from 9 measured ones. That missed our marks, but beat predicting no change between like cases. A 4×4 k-mesh moved r²SCAN's formation energies of seven defects by up to 0.03 eV (about 1%) in a stack on Si that is 12 Å wide, and a Si vacancy's by 0.18 eV (about 5%) in one of 11 Å. The search for forms had one round unless the method says two, and it can miss a lower one, above all in a glass. After one round, a harder search put some charge over 0.1 eV lower in r²SCAN in 18 of 70 random defects, by 0.55 eV on average (19% of those formation energies) and up to 1.3. After two, a third round did so in 8 of 50 others, by 0.47 eV on average (23% of those formation energies) and up to 1.0. A state with fewer than two unpaired electrons had our DFT code's light search for lower electronic states, and its standard one lowered none of 180 such states. In 139 defects, VASP's r²SCAN levels on the same structures differed by 0.02 eV on average (0.8% of the first layer's HSE06 gap). In 73 cases drawn at random, a wider search from another seed found a passivated form over 0.1 eV lower in r²SCAN for 21, by up to 3.44 eV (74% of its binding energy). In 69 cases, VASP's r²SCAN binding energy on the same structures differed by 0.03 eV on average (0.5%).", "notes": ["At a level outside the gap of monolayer WSe₂, one of the two charges would in time give its carrier to those bands. It stays at the defect here, since this thin cell's gap is wider or its own atoms hold it.", "Bare: In HSE06's charge 0 and −2 the whole sheet has slid along the film, as only so small a cell allows. That is in its energy.", "With the passivant: In HSE06's charge +1, 0 and −1 the whole sheet has slid along the film, as only so small a cell allows. That is in its energy."], "conventions": "Edges, levels and orbitals count from each functional's own valence edge of monolayer WSe₂, where that layer comes nearest to the bare defect. A built-in field makes that edge vary with depth, which moves any energy that changes the charge. A binding energy is what it takes to remove the passivant, and a reaction energy is negative where passivation gives energy off. An energy at an edge or at mid-gap has the Fermi level there in monolayer WSe₂, and each defect in its lowest held charge. Atoms keep their numbers in the clean stack, added ones follow those, and z runs across the layers. Each near atom is at its periodic image nearest the defect, so a bond may cross the cell's edge. An IAO charge is an atom's charge in our DFT code's intrinsic atomic orbitals.", "band_edges_eV": {"HSE06": {"monolayer WSe₂": {"valence": 0.0, "conduction": 1.75}, "amorphous Al₂O₃": {"valence": -2.43, "conduction": 3.01}}, "HISS": {"monolayer WSe₂": {"valence": 0.0, "conduction": 1.82}, "amorphous Al₂O₃": {"valence": -3.02, "conduction": 3.49}}, "TASK": {"monolayer WSe₂": {"valence": 0.0, "conduction": 1.49}, "amorphous Al₂O₃": {"valence": -1.91, "conduction": 4.21}}, "r²SCAN": {"monolayer WSe₂": {"valence": 0.0, "conduction": 1.41}, "amorphous Al₂O₃": {"valence": -1.77, "conduction": 2.53}}}, "binding_energy_eV": {"against a free N atom": {"with both in charge 0": {"HSE06": 6.61, "HISS": 6.14, "r²SCAN": 6.63}, "with both in charge −1": {"HSE06": 7.4, "HISS": 6.88, "r²SCAN": 7.42}, "at the valence edge": {"HSE06": 6.61, "HISS": 6.14, "r²SCAN": 6.63}, "at mid-gap": {"HSE06": 7.05, "HISS": 6.63, "r²SCAN": 7.04}, "at the conduction edge": {"HSE06": 7.4, "HISS": 6.88, "r²SCAN": 7.42}}}, "reaction_energy_at_mid-gap_eV": {"exchanging atoms with N₂ molecules": {"HSE06": -2.14, "HISS": -1.94, "r²SCAN": -2.24}, "from NH₃, giving off 3/2 H₂": {"HSE06": -1.02, "HISS": -0.71, "r²SCAN": -1.25}}, "effect on the gap of monolayer WSe₂": {"bare, it has a deep level in the gap; with the passivant, it has a deep level in the gap": ["HSE06", "HISS", "TASK", "r²SCAN"]}, "lowest_held_charges_as_the_Fermi_level_rises_through_that_gap": {"bare": {"HSE06": ["0", "−1"], "HISS": ["0", "−1"], "TASK": ["0", "−1"], "r²SCAN": ["0", "−1"]}, "passivated": {"HSE06": ["0", "−1"], "HISS": ["0", "−1"], "TASK": ["0", "−1"], "r²SCAN": ["0", "−1"]}}, "charge_transition_levels_eV": {"bare": {"0/−1": {"HSE06": 1.23, "HISS": 1.16, "TASK": 1.22, "r²SCAN": 1.09}, "−1/−2": {"HSE06": 1.86, "HISS": 1.93, "TASK": 1.87, "r²SCAN": 1.64}}, "passivated": {"+1/0": {"HSE06": -0.19, "HISS": -0.29, "TASK": -0.21, "r²SCAN": -0.27}, "0/−1": {"HSE06": 0.44, "HISS": 0.42, "TASK": 0.47, "r²SCAN": 0.3}}}, "agreement_of_the_functionals": {"spread_of_the_binding_energy_at_mid-gap": "0.42 eV, or 6% of HSE06's binding energy", "all_give_the_reaction_with_the_elements_one_sign": true}, "bare_at_mid-gap_in_HSE06": [{"charge": "0", "net_spin_moment_mu_B": 0, "atoms": [{"atom": "W41", "bonds_angstrom": {"Se31": 2.496, "Se5": 2.498, "Se34": 2.514, "Se33": 2.53, "Se4": 2.534, "W29": 3.078, "W1": 3.091}, "iao_charge": 0.3, "iao_charge_in_the_clean_stack": 0.32}, {"atom": "W29", "bonds_angstrom": {"Se31": 2.493, "Se19": 2.513, "Se47": 2.518, "Se46": 2.525, "Se18": 2.528, "W41": 3.078, "W1": 3.089}, "iao_charge": 0.3, "iao_charge_in_the_clean_stack": 0.32}, {"atom": "W1", "bonds_angstrom": {"Se31": 2.495, "Se3": 2.51, "Se16": 2.516, "Se15": 2.522, "Se2": 2.526, "W29": 3.089, "W41": 3.091}, "iao_charge": 0.3, "iao_charge_in_the_clean_stack": 0.32}], "distances_across_the_defect_angstrom": {"W41–W29": 3.08, "W29–W1": 3.09, "W41–W1": 3.09}, "largest_move_of_a_host_atom_angstrom": {"within 5 Å": 0.59, "beyond": 0.6}, "localised_orbitals": [{"eV": 1.49, "spin": "both", "filling": 0.0, "share_on_the_near_atoms": 0.72, "largest_shares": {"W1": 0.27, "W41": 0.14, "W29": 0.14}}, {"eV": 1.56, "spin": "both", "filling": 0.0, "share_on_the_near_atoms": 0.71, "largest_shares": {"W29": 0.23, "W41": 0.22, "W1": 0.1}}], "included_correction_for_periodic_images_eV": 0.0}], "passivated_in_HSE06": [{"charge": "+1", "net_spin_moment_mu_B": 0, "atoms": [{"atom": "N221", "bonds_angstrom": {"W41": 1.973, "W29": 1.982, "W1": 1.983}, "bond_angles_degrees": [101.6, 101.7, 101.9], "iao_charge": -0.62}], "new_bonds_angstrom": {"W1–N221": 1.98, "W29–N221": 1.98, "W41–N221": 1.97}, "largest_move_of_a_host_atom_angstrom": {"within 5 Å": 0.54, "beyond": 0.72}, "localised_orbitals": [{"eV": -0.18, "spin": "both", "filling": 0.0, "share_on_the_near_atoms": 0.52, "largest_shares": {"N221": 0.13, "W41": 0.06, "W1": 0.05, "W12": 0.05}}], "included_correction_for_periodic_images_eV": 0.1}, {"charge": "0", "net_spin_moment_mu_B": 1, "atoms": [{"atom": "N221", "bonds_angstrom": {"W41": 1.994, "W29": 2.002, "W1": 2.006}, "bond_angles_degrees": [99.8, 99.8, 100.1], "iao_charge": -0.67}], "new_bonds_angstrom": {"W1–N221": 2.01, "W29–N221": 2.0, "W41–N221": 1.99}, "largest_move_of_a_host_atom_angstrom": {"within 5 Å": 0.58, "beyond": 0.6}, "hirshfeld_spins": {"N221": 0.24, "W12": 0.08, "W42": 0.07, "W6": 0.06}, "hyperfine_couplings_MHz": [{"atom": "N221", "isotope": "N-14", "isotropic": 29.3, "principal_values": [15.0, 15.0, 58.0]}, {"atom": "W12", "isotope": "W-183", "isotropic": -10.2, "principal_values": [-15.8, -8.9, -6.1]}, {"atom": "W45", "isotope": "W-183", "isotropic": -10.3, "principal_values": [-14.8, -9.1, -6.8]}, {"atom": "W6", "isotope": "W-183", "isotropic": -10.1, "principal_values": [-14.5, -9.1, -6.7]}], "localised_orbitals": [{"eV": 0.46, "spin": "down", "filling": 0.0, "share_on_the_near_atoms": 0.52, "largest_shares": {"N221": 0.17, "W12": 0.05, "W41": 0.05, "W42": 0.05}}], "included_correction_for_periodic_images_eV": 0.0}, {"charge": "−1", "net_spin_moment_mu_B": 0, "atoms": [{"atom": "N221", "bonds_angstrom": {"W41": 2.009, "W29": 2.014, "W1": 2.019}, "bond_angles_degrees": [97.5, 97.7, 97.8], "iao_charge": -0.75}], "new_bonds_angstrom": {"W1–N221": 2.02, "W29–N221": 2.01, "W41–N221": 2.01}, "largest_move_of_a_host_atom_angstrom": {"within 5 Å": 0.73, "beyond": 0.59}, "included_correction_for_periodic_images_eV": 0.07, "near_atoms_angstrom": {"N221": [0.2, -0.14, 0.1], "W41": [0.18, 1.62, -0.87], "W29": [-1.32, -1.01, -0.9], "W1": [1.72, -1.0, -0.91], "Se31": [0.19, -0.11, -2.73], "Se18": [-3.02, -0.16, 0.78], "Se33": [-1.41, 2.68, 0.82], "Se4": [1.81, 2.67, 0.8], "Se46": [-1.44, -2.92, 0.77], "Se15": [1.83, -2.9, 0.78], "Se2": [3.44, -0.14, 0.75], "W32": [-3.09, 1.77, -0.83], "Al106": [0.23, -0.03, 3.88], "O116": [-0.69, -1.57, 3.57], "O184": [1.93, 0.17, 3.49], "W48": [0.2, -3.91, -0.85], "W9": [3.5, 1.78, -0.85]}}], "charges_tried_and_not_held_with_the_passivant": {"r²SCAN": {"−2": "an electron lay in the stack's own empty states, wholly or in part", "−3": "an electron lay in the stack's own empty states, wholly or in part"}}, "run_times": ["r²SCAN relaxation in our DFT code, 20 runs (219 to 220 atoms): 133 to 2,478 s each on 16 vCPUs (AMD EPYC, AMD EPYC 9755, Intel Xeon, Intel Xeon 6975P-C).", "search of the defect's forms with the learned potential PET-MAD, 4 runs (219 to 220 atoms): 161 to 224 s each on 16 vCPUs (AMD EPYC).", "r²SCAN single point with a search for lower states in our DFT code, 4 runs (219 to 220 atoms): 331 to 660 s each on 16 vCPUs (AMD EPYC, AMD EPYC 9755, Intel Xeon, Intel Xeon 6975P-C).", "r²SCAN rough single points on the proposed forms in our DFT code, 3 runs (219 to 220 atoms): 75 to 156 s each on 16 vCPUs (AMD EPYC 9755, Intel Xeon).", "relaxations with a learned potential, and not DFT, 12 runs (219 to 220 atoms): 3 to 10 s each on one shared H100.", "r²SCAN relaxation in our DFT code, 17 runs (219 to 220 atoms): 17 to 36 s each on one H100.", "HSE06 relaxation in our DFT code (220 atoms): 34 s on one H200.", "HSE06 single point with a search for lower states in our DFT code (220 atoms): 45 s on one H200.", "HSE06 relaxation in our DFT code, 10 runs (219 to 220 atoms): 21 to 81 s each on one H100.", "HSE06 single point with a search for lower states in our DFT code, 6 runs (219 to 220 atoms): 41 to 54 s each on one H100.", "HISS single point with a search for lower states in our DFT code, 7 runs (219 to 220 atoms): 62 to 218 s each on one H100.", "TASK single point with a search for lower states in our DFT code, 6 runs (219 to 220 atoms): 16 to 24 s each on one H100.", "TASK single point with a search for lower states in our DFT code (220 atoms): 304 s on 16 vCPUs (AMD EPYC).", "r²SCAN single point with a search for lower states in our DFT code, 3 runs (220 atoms): 16 to 20 s each on one H100."]}